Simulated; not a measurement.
{"formula": "Au2GaBr6", "space_group": "C2/c", "property": "Mössbauer parameters", "of": {"nucleus": "197Au"}, "method": {"name": "r²SCAN+rVV10", "program": "dft", "known_error": "Those of linear gold(I) were 11 to 38% too small, and those of square-planar gold(III) up to 1.9 mm/s off, most of all where the measured one is near zero."}, "notes": ["Spin–orbit coupling is left out, which can move the gradients at and beside Au. In our tests it moved some heavy elements' by next to nothing, and Bi's in Bi₂Se₃ by over half.", "The line was fitted to shifts from −1.47 to +2.45 mm/s, so one outside that range may be further off."], "caution": "The crystal's structure or ground state is in some doubt; see the notes after the results.", "values": {"sites": {"Au": {"isomer_shift_mm_per_s": null, "quadrupole_splitting_mm_per_s": -2.03, "Vzz_1e21_V_per_m2": -18.9, "asymmetry": 0.25, "Vzz_axis": "along c (towards a neighbouring Br)"}}}, "structure": {"cell": {"a": 14.722, "b": 11.54, "c": 10.008, "beta": 130.72}, "sites": [["Au", "8f", 0.1187, 0.2552, 0.4975], ["Ga", "4e", 0, 0.8727, 0.25], ["Br", "8f", 0.1211, 0.2684, 0.7481], ["Br", "8f", 0.1297, 0.2694, 0.262], ["Br", "8f", 0.1313, 0.0233, 1.0045]], "relaxed_in": "r²SCAN+rVV10", "starting_structure": "a calculated one from the Alexandria database"}, "ground_state": {"method": "r²SCAN+rVV10", "program": "dft", "energy_above_hull_meV_per_atom": 93, "magnetic_order": "none"}, "notes_on_the_results": {"notes": ["The parameters are for atoms at rest. Velocities are for the γ ray of 77.3 keV. The splitting has the sign of eQVzz, for the ground level's tabulated quadrupole moment Q of +547 mb (Stone, IAEA, INDC(NDS)-0833, 2021).", "At Au the isomer shift comes out as −1.87 mm/s.", "By Löwdin's projections in the DFT code, Au's d orbitals hold 9.67 electrons, and dxy + dx²−y² − (dxz + dyz)/2 − dz² is +0.18, with z along the axis of Vzz. These counts move charge from anions to cations, so they compare only between sites with like neighbours, and to about 0.03 electron. A positive imbalance makes Vzz more positive, but uneven p orbitals, which aren't counted, often outweigh it.", "The isomer shift is against a source in Pt, from the density at the nucleus by a straight line that is fitted to the measured shifts of 12 sites. It misses those by nearly a fifth of their range, so the shift isn't given as a value.", "The remaining notes are on the crystal's structure and ground state.", "In our runs, under 1% of the halogen-rich crystals that began from a measured structure were metals without moments. So the real crystal may distort, split its valences or take moments, and have a gap, though HSE06 seldom opened one in such a metal's own structure."]}, "run_times": {"this_property": ["r²SCAN+rVV10 single point with electric field gradients (18 atoms, 7×7×7 k-mesh): 28 s on 16 vCPUs (Intel Xeon).", "r²SCAN+rVV10 single point with electric field gradients on a coarser k-mesh as a check (18 atoms, 144 k-points): 2.0 min on 4 vCPUs (Intel Xeon).", "r²SCAN+rVV10 single point (18 atoms, 144 k-points): 69 s on 16 vCPUs (Intel Xeon).", "Together these used 34 vCPU-minutes."]}}